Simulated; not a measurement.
{"formula": "MgSO4", "space_group": "Cmcm", "property": "point defect", "of": {"defect": "O vacancy", "site": ["O", "8g", 0.2346, 0.4622, 0.25]}, "method": {"name": "r²SCAN supercell at one k-point, searched from several starting structures in PBEsol, corrected for its size, and set against HSE06's band edges", "program": "VASP 6.6.1, with our DFT code for the band edges and the permittivity, and pydefect 0.10.1 for the correction", "known_error": "Seven anion vacancies' levels were 0.6 eV from measured ones on average; formation energies were 0.5 eV off for Schottky and Frenkel pairs, nearly all in halides, and a like calculation of neutral oxygen vacancies was 0.8 eV off."}, "notes": ["The remaining notes are on the crystal's structure and ground state.", "The gap in r²SCAN is typically 20 to 30% too narrow, by our tests."], "caution": "Some of these results are doubtful; see the notes after them.", "structure": {"cell": {"a": 5.184, "b": 7.899, "c": 6.464}, "sites": [["Mg", "4a", 0, 0, 0], ["S", "4c", 0, 0.351, 0.25], ["O", "8f", 0, 0.2493, 0.0621], ["O", "8g", 0.2346, 0.4622, 0.25]], "relaxed_in": "r²SCAN", "starting_structure": "a measured one from the Crystallography Open Database"}, "values": {"host_band_gap_eV": 7.79, "stable_charges": [2, 1, 0], "further_charges_may_be_stable": true, "transition_levels": [{"charges": "+2/+1", "above_valence_band_eV": 0.62, "below_conduction_band_eV": 7.17}, {"charges": "+1/0", "above_valence_band_eV": 1.87, "below_conduction_band_eV": 5.92}], "formation_energy_with_fermi_level_at_valence_band_top_eV": {"+2": -1.06, "+1": -0.44, "0": 1.43}, "formation_energy_with_fermi_level_in_mid_gap_eV": 1.43, "growth_for_these_energies": {"favours_the_defect": "most", "chemical_potentials_from_elements_at_0_K_eV": {"O": -2.26}, "in_equilibrium_with": ["elemental S", "solid MgO from the Materials Project"]}, "opposite_growth": {"chemical_potentials_from_elements_at_0_K_eV": {"O": -1.1}, "in_equilibrium_with": ["O₂ gas at 1000 K and 1 bar"], "adds_to_formation_energy_eV": 1.16}, "unpaired_electrons": {"+2": 0, "+1": 1, "0": 0}, "capture_of_a_carrier": {"charge_before": 1, "captures": "electron", "zero_phonon_line_eV": 5.92, "relaxation_energy_eV": 1.95, "mean_phonon_energy_meV": 93, "huang_rhys_factor": 20.9, "classical_barrier_to_nonradiative_capture_eV": 2.03, "emission_peak_if_radiative_eV": 3.97, "emission_width_at_300_K_eV": 1.03}}, "ground_state": {"method": "r²SCAN", "program": "our DFT code", "energy_above_hull_meV_per_atom": 0, "magnetic_order": "none"}, "notes_on_the_results": {"notes": ["Charges from +2 to 0 were calculated, in a supercell of 96 atoms whose images lie 10.4 Å apart. There, at one mean-value k-point, away from Γ, VASP relaxed six defect structures with PBEsol, and then, with r²SCAN, the best at each charge that the defect held. A relaxation stops, often at its first step in the second functional, once it is predicted to gain under 4 meV more in the first or 8 meV in the second, and that gain is counted. One that runs out of steps may have up to 50 meV left. The size correction (after Kumagai and Oba) uses a static permittivity of 5.0 to 8.6 by axis. Of two sites it is on the one that is lowest at a charge of +2, by 0.21 eV in PBEsol. Its other charges were started only there, and on another site its levels may differ.", "Aligned by the mean electrostatic potential, HSE06's valence-band top lies 0.87 eV below r²SCAN's, and its conduction-band bottom 0.38 eV above r²SCAN's, whose gap is 6.53 eV with the supercell's settings. Unless it is said below, a deep level stays put while those edges move, so its depth changes by that edge's shift.", "At a charge of +2, its nearest S (at first 1.50 Å away) moves about 0.75 Å outwards. At a charge of +1, with one unpaired electron and 95% of the atoms' spin on one S and three O, its nearest S (at first 1.50 Å away) moves about 0.15 Å outwards. At a charge of 0, its nearest S (at first 1.50 Å away) moves about 0.15 Å inwards.", "At a charge of +1 the defect can capture an electron from the conduction-band bottom, which frees 5.92 eV. The atoms then move, by 2.5 amu^½ Å in mass-weighted distance, and give 1.95 eV to phonons, so the emission peaks at 3.97 eV. Of that relaxation, 0.46 eV is the correction for the cell's size, mostly for the ions' polarisation beyond it. The motion and its forces are only those within the cell. By the forces that set off that motion, the phonons' mean energy is 93 meV, and so the Huang–Rhys factor is 21. That makes the band 1.00 eV wide at half its height in the cold, and 1.03 eV at 300 K. The two states' parabolas cross 2.0 eV up, which is the classical barrier to capture without light. Any error in HSE06's gap passes into these energies. Stiff modes rule the phonons' mean energy, so the Huang–Rhys factor is a lower bound. The electron is taken from its band's edge, though by this method it first traps itself in this crystal, by 1.67 eV, which would lower the zero-phonon line by as much. In our tests in GaN, this method's emission peaks were 0.15 to 0.9 eV too low.", "No run was made at a negative charge, since the search stops where PBEsol shows no level of the defect's own for more electrons, so such a state isn't ruled out.", "A separate search, for the crystal's neutral vacancies, which our DFT code relaxed from a learned potential's guesses, found this defect lower, with a formation energy at the valence-band top of 0.70 eV at a charge of 0, though perhaps on another site. So a stable charge or a level may be missing or wrong here.", "O₂ is taken as no richer than at 1000 K and 1 bar, and all else is at 0 K. With the Fermi level less than 0.53 eV above the valence-band top its energy is below zero, so it would form until it had pushed the Fermi level back.", "The level (+2/+1) lies inside r²SCAN's own valence band, and would leave the gap if it moved with that edge to HSE06's. By this method, the last hole at a charge of +2 is bound hardly more deeply, if at all, than one that traps itself in the perfect crystal, which gains 0.91 eV with its self-interaction avoided. So it may belong or pass to the host, and that charge may not be stable. HSE06 often makes so wide a gap too narrow, by a few tenths of an eV or, in the widest, by over 2 eV, so levels may lie further from one edge or both than is given, and one just inside the true gap may be missed. The edges' error also passes into the formation energies of charged states, and of those with a shallow or localised carrier."]}, "run_times": {"this_property": ["Our DFT code, r²SCAN single point (12 atoms, 72 k-points): 6 s on 4 vCPUs (AMD EPYC).", "Our DFT code, HSE06 single point with band energies (12 atoms, 48 k-points, bands at 1 k-point): 16 s on 16 vCPUs (AMD EPYC).", "Our DFT code, r²SCAN single point with band energies (12 atoms, 180 k-points, bands at 4 k-points): 10 s on 4 vCPUs (AMD EPYC).", "Our DFT code, r²SCAN DFPT Γ-point phonons, permittivity and Born charges with their ground state (12 atoms, 72 k-points, further k-points of its own for the field's response): 17 s on 16 vCPUs (AMD EPYC).", "pydefect, finite-size charge corrections, 8 runs: 1 to 4 s each on 4 vCPUs, summing to 16 s.", "Its runs, timed or not, include those on the perfect crystal, and any on an element, but not those behind its hull of competing phases."]}}